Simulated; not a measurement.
{"step": "SiH2Cl2* → SiH2Cl* + Cl*", "covered_by": "iPr-dad*, 1 in the cell, or 0.6 a nm²", "abbreviations": {"iPr-dad": "1,4-diisopropyl-1,4-diazabutadiene, C8H16N2"}, "face": "NiSi(111)", "about": "Part of a network of reactions for the thermal atomic layer deposition of NiSi on itself. The slab was cut from the crystal at rev-vdW-DF2's lattice (a = 5.156, b = 3.364, c = 5.600 Å), and is 8.2 Å thick, with its lowest 57% of atoms held and Ni and Si outermost. In rev-vdW-DF2 it had the lowest surface energy, by only 1 to 3%, of 39 endings of 9 low-index faces that aren't polar, each in its smallest cell, at chemical potentials midway between those of the film's equilibria with its two neighbouring solids. In rev-vdW-DF2's tests of this slab with Cl, CO and an adatom, a finer k-mesh than the energies' moved an energy of adsorption by up to 0.01 eV (0.8%), a wider cell (where the site was the same) by 0.009 eV (0.7%), and more held layers by 0.03 eV (2.3%), where the percentages are of those energies' mean size.", "method": "Plane-wave PAW DFT in our DFT code. rev-vdW-DF2 made the structures and vibrations, from starts that learned potentials proposed, and r²SCAN+rVV10, optB88-vdW and RPBE are single points on those structures. optB88-vdW is close kin to rev-vdW-DF2, so their agreement shows little. RPBE has no dispersion, so it binds large fragments too weakly, to the slab and to each other. A star marks what is adsorbed. Energies are electronic, with no zero-point energy unless they say so. PET-MAD ran with D3 dispersion. The slab is Ni56Si64, with its lowest 68 atoms held, in a cell of 1.54 nm² by 25 Å, with a dipole correction. Its k-mesh is 2×2 shifted for structures and 3×3 shifted for energies, which are extrapolated from a Gaussian smearing of 0.2 eV. Each energy had a search for lower electronic states. rev-vdW-DF2's also tested for a magnet, and the other methods have spin only where it found one. In a bond or a structure the slab's atoms are marked (s) and the layer's (l), and z is from the slab's highest atom under the layer alone. Atoms count as bonded within 1.22 times the sum of their covalent radii plus 0.1 Å, and hollows of different stacking aren't told apart. Wavenumbers are with the slab held still, so by the reduced mass the stretch of a bond to one of its atoms is too low, by up to about half where that atom is much the lighter. The layer is held still too, so the stretch of a heavy atom's bond to one of its light atoms can be several times too low. The layer's copies are spectators, and whatever the equation names is added to them. Every structure has that same count, which stay whole on the slab but are arranged anew, and its energy is taken against the layer alone, as its own search arranged it, which needn't be the lowest way. What is added can squeeze the spectators into the rest of a small cell, which can cost more than on a wide face at this coverage. Only a metal atom that is added, bare or in a complex, may bond to spectators, and not if one of its ligands is their like. Any other bond to one counts as another species, and so as another step. Whether such a layer would form, or last at a process's temperature, isn't tested here. Each reactant and product is at its lowest found, in a cell of its own with the whole layer. But SiH2Cl2* was sought by landing the free molecule, so a lower form may lie behind a barrier. A path may pass through such a form, and the values still count from the given one.", "the_layer_alone_in_rev-vdW-DF2": {"copies_by_their_bonds": {"C to 1 Si; N to 1 Si (×2)": 1}}, "search": "The learned potential PET-MAD began 18 scans and 40 guesses with the bonds half made, tried tops in 80 further arrangements of the spectators, and refined the lowest. DFT tried 1 of its lowest paths, and a lower one may exist. Moves between sites, of the spectators too, are taken to be faster than the step.", "known_errors": ["Against 15 barriers of small molecules on Ru, Rh, Ir and NiAl, derived from measurements (three are those of functionals that match molecular beams, one of them RPBE), the mean absolute error was 0.41 eV (46% of the mean size) in rev-vdW-DF2, 0.50 (55%) in r²SCAN+rVV10, 0.35 (39%) in optB88-vdW and 0.16 (18%) in RPBE. On average rev-vdW-DF2 put the 7 from the gas 0.56 eV (77%) too low, the 5 splittings on the surface 0.29 eV (31%) too low and the 3 recombinations 0.28 eV (22%) too high. In rev-vdW-DF2, 29 differences between them of over 0.2 eV (0.87 on average) were 58% off, and 86% had the right sign. So rev-vdW-DF2 missed our pass mark (0.2 eV and 25%, with differences under 50% off and 85% right in sign). RPBE met it. Trends between faces are barely tested. No measured case had a halogen, a precursor or a large ligand, or was on Mo or a silicide.", "That check is of clean faces. Among spectators only two values were checked, water's binding among O on Ru and CO's barrier to burning among O on Rh (with 0.44 of a layer, against the measured 0.5), and the mean absolute error was 0.18 eV (20% of the mean size) in rev-vdW-DF2, 0.33 (37%) in r²SCAN+rVV10, 0.18 (21%) in optB88-vdW and 0.27 (30%) in RPBE. These are too few for a pass.", "A lower arrangement may exist. A fragment that is no step's reactant has seldom had such a start.", "Of 161 random states and tops on covered faces, a search twice as long from another seed found one lower by over 0.1 eV for 29 (18%), by 1.12 eV at most, and only a higher one for 25. It found one for 1 of the 2 that had none.", "In 14 random cases with no spin in the narrower cells, VASP's r²SCAN+rVV10 gave the saddles' heights over their two ends within 0.008 eV of this program's on average (1.0% of their mean size), and 0.04 eV at worst."], "outcome": "On the lowest proposed path DFT couldn't converge this step's saddle, so the barrier is only an estimate, which may be too high or too low. The top is no stationary point: DFT relaxed it with its reacting coordinates held where PET-MAD's path was highest, and with springs on any other bond within the adsorbate that was about to part. Its distances from the slab were held too, as a first relaxation slid away from that point or was otherwise unsound. ", "top_above_the_reactants_eV": {"clean": {"rev-vdW-DF2": 0.32, "r²SCAN+rVV10": 0.27, "optB88-vdW": 0.41, "RPBE": 0.51}}, "top_above_the_free_molecule_eV": {"clean": {"rev-vdW-DF2": -0.08, "r²SCAN+rVV10": -0.15, "optB88-vdW": -0.08, "RPBE": 0.72}}, "top_above_the_products_eV": {"clean": {"rev-vdW-DF2": 1.65, "r²SCAN+rVV10": 1.78, "optB88-vdW": 1.71, "RPBE": 1.72}}, "reaction_energy_eV": {"covered": {"rev-vdW-DF2": -1.41, "r²SCAN+rVV10": -1.6, "optB88-vdW": -1.41, "RPBE": -1.19, "range": "0.41 eV, 29% of their mean size (0.19 eV without RPBE)", "signs": "agree"}, "clean": {"rev-vdW-DF2": -1.33, "r²SCAN+rVV10": -1.51, "optB88-vdW": -1.31, "RPBE": -1.21}}, "in_rev-vdW-DF2": {"apart": {"SiH2Cl2*": "no bond to the slab", "Cl*": "Cl to 1 Si", "SiH2Cl*": "Si to 1 Si"}, "at_the_top": {"bonds_to_the_slab_Å": {"Si2–Ni(s)": [2.42], "H3–Ni(s)": [1.55]}, "own_bonds_Å": {"Cl1–Si2": 2.11, "Si2–H3": 1.75, "Si2–H4": 1.49, "Si2–Cl5": 2.08}, "bader_charge_e": -0.17, "bader_charges_e": {"Cl1": -0.74, "Si2": 2.31, "H3": -0.36, "H4": -0.62, "Cl5": -0.76}, "work_function_eV": {"the_layer_alone": 3.88, "with_it": 4.14}, "wavenumbers_cm-1": "93i 16i 28 48 112 179 216 296 433 485 606 724 787 1682 2161", "to_the_nearest_spectators_Å": ["H4–H(l) 2.95"], "structure_Å": "Cl1 0.00 0.00 3.92; Si2 -0.25 -1.25 2.24; H3 0.01 0.23 1.35; H4 -1.56 -1.89 2.51; Cl5 1.24 -2.68 2.50; Ni(s) -0.24 -0.42 -0.03; H(l) -2.43 -4.72 2.50"}}, "notes": ["Some of the clean face's values are from a cell of another width.", "On the clean face, the saddle's mode hardly changes the reacting Si–Cl distance, so it's mainly another motion, such as a turn, a slide or an approach to the slab.", "The two faces' tops are bound in unlike ways, so their difference includes a change of path.", "In RPBE the reactant lies above the free molecule at this structure, so barriers and rates from that state mean little there."], "run_times": ["a search for a fragment's layers with the learned potential PET-MAD (276 atoms): 7,691 s on 16 vCPUs (AMD EPYC).", "anneals by molecular dynamics, and relaxations with a learned potential, and not DFT (146 atoms): 81 s on one shared H100.", "relaxations with a learned potential, and not DFT (146 atoms): 2 s on one shared H100.", "rev-vdW-DF2 relaxation of a slab in our DFT code, 4 runs (146 atoms): 213 to 655 s each on 16 vCPUs (AMD EPYC).", "rev-vdW-DF2 single point on a slab in our DFT code, with a search for lower electronic states, 4 runs (146 to 151 atoms): 151 to 1,284 s each on 16 vCPUs (AMD EPYC, Intel Xeon).", "a search for a fragment's poses with the learned potential PET-MAD (125 atoms): 690 s on 16 vCPUs (AMD EPYC).", "a search for a step's saddles with the learned potential PET-MAD, 2 runs (125 to 151 atoms): 3,078 to 3,762 s each on 16 vCPUs (AMD EPYC, Intel Xeon).", "a search for a fragment's poses among spectators with the learned potential PET-MAD (151 atoms): 655 s on 16 vCPUs (AMD EPYC).", "rev-vdW-DF2 search for a saddle and its ends in our DFT code, with the learned potential PET-MAD choosing the steps, 2 runs (151 atoms): 7,622 to 13,440 s each on 16 vCPUs (AMD EPYC, Intel Xeon).", "r²SCAN+rVV10 single point on a slab in our DFT code, with a search for lower electronic states, 2 runs (146 to 151 atoms): 288 to 588 s each on 16 vCPUs (AMD EPYC, Intel Xeon).", "optB88-vdW single point on a slab in our DFT code, with a search for lower electronic states, 2 runs (146 to 151 atoms): 208 to 265 s each on 16 vCPUs (Intel Xeon).", "RPBE single point on a slab in our DFT code, with a search for lower electronic states, 2 runs (146 to 151 atoms): 93 to 137 s each on 16 vCPUs (AMD EPYC, Intel Xeon).", "rev-vdW-DF2 relaxation of a held top in our DFT code, with the learned potential PET-MAD choosing the steps, 2 runs (151 atoms): 160 to 228 s each on 16 vCPUs (AMD EPYC, Intel Xeon).", "rev-vdW-DF2 force constants of an adsorbate by finite differences in our DFT code (151 atoms): 1,158 s on 16 vCPUs (Intel Xeon)."]}